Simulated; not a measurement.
{"formula": "Na2TlPuF6", "space_group": "R3", "property": "magnetic ground state among collinear orders", "method": {"name": "r²SCAN", "program": "dft", "known_error": "On compounds of Ce, Yb and the actinides in our tests, it told rightly whether a magnet has a net moment or is an antiferromagnet in 29 of 41, and gave moments to 30 of 43 that have no magnetic order."}, "notes": ["The moments are spins alone, and a site's is that within a sphere whose radius is about 0.4 of its atom's shortest bond.", "The values with spin–orbit coupling rest on a further run, with no atom moved and the spins started along c. All the others leave it out. A small change in an actinide's spin doesn't show that the coupling matters little.", "A partly filled 5f shell has several states in r²SCAN, and a calculation can end in one that is up to 0.1 eV per atom above the lowest, with another gap and another ranking of the magnetic orders.", "The moments on plutonium are the spins alone, without the orbital moment, which opposes the spin and is usually as large or larger. The real moments on plutonium, and their order, may be quite different, or they may vanish. With five 5f electrons plutonium's real moment is about 1 μB at most, and with six it is zero, so a larger spin here doesn't mean a larger real moment.", "r²SCAN puts the filled 5f levels of plutonium too high and the empty ones too low, so the real gap may be much wider than r²SCAN's, as it was by 1.5 to 2 eV in our tests of three dioxides.", "With spin–orbit coupling a gap in r²SCAN is usually too narrow, so it needn't be nearer the real one than the gap without."], "caution": "Some of these results are doubtful; see the notes after them.", "structure": {"cell": {"a": 6.075, "c": 15.504}, "sites": [["Na", "3a", 0, 0, 0], ["Na", "3a", 0, 0, 0.4893], ["Tl", "3a", 0, 0, 0.2261], ["Pu", "3a", 0, 0, 0.7034], ["F", "9b", 0.0159, 0.3222, 0.0889], ["F", "9b", 0.0336, 0.5835, 0.2655]], "relaxed_in": "r²SCAN", "starting_structure": "a calculated one from the Alexandria database"}, "values": {"magnetic_order": "ferromagnetic", "kind_of_order_is_decided_in_this_method": false, "net_moment_μB_per_formula_unit": 5.0, "magnetisation_T": 0.35, "site_moments_μB": {"Pu": 4.37}, "with_spin_orbit": {"sizes_of_spin_moments_μB": {"Pu": 4.21}, "net_spin_moment_μB_per_formula_unit": 4.86}, "without_it_on_the_same_k_points": {"sizes_of_spin_moments_μB": {"Pu": 4.37}, "net_spin_moment_μB_per_formula_unit": 5.0}, "list_of_orders_from_another_structure_or_filling": [{"order": "parallel spins", "energy_meV_per_magnetic_atom": 0}, {"order": "spins opposed in 2/3 of the Pu–Pu pairs at 6.02 Å and 1/3 at 6.31 Å", "energy_meV_per_magnetic_atom": 0.1}, {"order": "spins opposed in none of the Pu–Pu pairs at 6.02 Å and all at 6.31 Å", "energy_meV_per_magnetic_atom": 0.2}, {"order": "spins opposed in 2/3 of the Pu–Pu pairs at 6.02 Å and 2/3 at 6.31 Å", "energy_meV_per_magnetic_atom": 0.3}]}, "ground_state": {"method": "r²SCAN", "program": "dft", "energy_above_hull_meV_per_atom": 77}, "notes_on_the_results": {"notes": ["By their coarse meshes of k-points, the list's energies can be several meV off.", "The runs in the list of orders had another structure, spin state or filling of the orbitals than the ground state, so their energies don't measure the coupling of its spins.", "The lowest orders that were compared lie within 1 meV per magnetic atom of each other, so in this method the crystal would order only below about 10 K, if at all, unless other pairs of spins couple more strongly.", "The magnetic order is undecided, since the lowest states are too close to rank with confidence. One of them has opposed spins and no net moment, and the values are for another.", "This is the lowest state found from four collinear starts. The list's distances and energies, per Pu, are from rougher runs with fewer k-points, on the structure to which parallel spins first relaxed. With the two compared states relaxed and with the full k-points, the best other state lies 0.3 meV per Pu higher.", "Parallel spins gain 71 meV per Pu by a distortion that changes the crystal's symmetry, to which an opposed order led, and the comparison allows for that. Much of that gain may come from another filling of the f orbitals, and not from the atoms' moves.", "A distortion to a lower symmetry strains the crystal by up to 0.8% and shifts atoms by up to 0.06 Å, which is averaged out in the structure that is given. Before that averaging, Pu has 6 F at 2.28 to 2.33 Å."]}}